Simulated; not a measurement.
{"formula": "LaTe", "space_group": "Fm-3m", "property": "relaxed structure and ground state", "method": {"name": "r²SCAN+rVV10", "program": "dft", "spin_orbit_shift_from": {"band gap": "r²SCAN+rVV10+SOC", "formation energy": "r²SCAN+rVV10+SOC"}, "in_general": "The crystal is relaxed with density functional theory in a plane-wave PAW code, using r²SCAN+rVV10, with spin. That is r²SCAN, a meta-GGA functional, with the nonlocal rVV10 term for dispersion forces. DFT starts from a learned potential's guess (PET-MAD or PET-OMat) where that lies near the starting structure, and from the starting structure too where the guess goes far. A few collinear magnetic orders are tried wherever a moment survives, and the relaxation keeps the starting symmetry unless such an order lowers it. All this is at 0 K, for perfectly ordered crystals, without zero-point energy, spin–orbit coupling or a Hubbard U."}, "values": {"volume_Å3_per_atom": 33.73, "density_g_per_cm3": 6.56, "formation_energy_eV_per_atom": -1.842, "cohesive_energy_eV_per_atom": 5.21, "band_gap_eV": 0.0, "formation_energy_with_spin_orbit_eV_per_atom": -1.836, "band_gap_with_spin_orbit_eV": 0.0, "magnetic_order": "none"}, "structure": {"cell": {"a": 6.462}, "sites": [["La", "4a", 0, 0, 0], ["Te", "4b", 0.5, 0.5, 0.5]], "relaxed_in": "r²SCAN+rVV10", "starting_structure": "a measured one from the Crystallography Open Database", "before_relaxation": {"space_group": "Fm-3m", "cell": {"a": 6.436}, "sites": [["La", "4a", 0, 0, 0], ["Te", "4b", 0.5, 0.5, 0.5]]}}, "measured": ["Measured at an unlisted temperature: a = 6.436 Å (Ramsey et al., Inorganic Chemistry 4, 1154, 1965; COD 4344351). The relaxed volume is 1.2% larger."], "notes_on_the_results": {"notes": ["Relaxed LaTe: space group Fm-3m, 2 atoms in the primitive cell, 33.73 Å³ per atom, 6.56 g/cm³", "Neighbours: La has 6 Te at 3.23 Å [LaTe₆ octahedron]. Te has 6 La at 3.23 Å.", "Formation energy: −1.842 eV per atom, from double hcp La (space group P6_3/mmc) and trigonal Te (space group P3_121).", "Magnetism: no moments. No lower state came from starting with parallel or opposed spins. The first, coarse run had moments, which died in the relaxation.", "Band gap (r²SCAN+rVV10): none, so it is a metal. The density of states at the Fermi level, averaged over about 0.1 eV, is 0.69 per eV per atom.", "In r²SCAN+rVV10 it is a metal with spin–orbit coupling and without it. The coupling hardly changes the density of states at the Fermi level.", "In r²SCAN+rVV10 the coupling raises the formation energy by 0.006 eV per atom, to −1.836."]}, "run_times": {"this_calculation": ["r²SCAN+rVV10 single point, 8 runs: from 4 s (2 atoms, 5×5×5 k-mesh, spin-polarised) to 9 s (4 atoms, 512 k-points, spin-polarised, light settings) on 4 vCPUs (Intel Xeon), summing to 44 s.", "r²SCAN+rVV10 relaxation, 3 runs (2 atoms): from 9 s to 11 s (both of those: 11×11×11 k-mesh, spin-polarised, 4 steps) on 4 vCPUs (Intel Xeon), summing to 29 s.", "r²SCAN+rVV10 single point with band energies (2 atoms, 9×9×9 k-mesh, bands at 132 k-points): 5 s on 4 vCPUs (Intel Xeon).", "r²SCAN+rVV10 single point with density of states (2 atoms, 13×13×13 k-mesh): 6 s on 4 vCPUs (Intel Xeon).", "r²SCAN+rVV10+SOC single point with density of states (2 atoms, 13×13×13 k-mesh): 5 s on 16 vCPUs (Intel Xeon).", "Together these used 6.9 vCPU-minutes."]}}